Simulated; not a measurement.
{"formula": "CoMn2S4", "space_group": "C2/m", "property": "magnetocrystalline anisotropy and orbital moments", "method": {"name": "r²SCAN with spin–orbit coupling, in the projected form, by second variation, summed by tetrahedra, without the spins' canting", "program": "dft", "known_error": "On 20 ferromagnetic metals in our tests, given their measured structures and orders, it had the measured easy direction for 16 and the anisotropy constant within a factor of two for 10, but another order can reverse its sign. r²SCAN has no unique form for spins that can tilt. On 60 random magnets with small cells, in the DFT code but with smearing, older PAW data and coarser k-meshes, the spin–orbit part in its multicollinear form, which we trust less, differed from the projected form's by a median of 21%, and had the other sign for 6."}, "notes": ["These values belong to the calculated collinear order, which may well not be the real one, and another order would have others.", "In the calculated order, spins are opposed in all of the Co–Mn pairs at 2.92 Å and in none of the Mn–Mn pairs at 3.31 Å. The real crystal's pattern can be another.", "The anisotropy field is 2K/M, the magnetic hardness is √(K/μ₀M²), and the bound on the energy product is for a coercivity as large as that field.", "The anisotropy is for 0 K, and includes the dipolar energy. We haven't tested the orbital moments against measurements.", "An element's sites are numbered as they come in the structure.", "The remaining notes are on the crystal's structure and ground state.", "Without a U, r²SCAN can turn an insulating sulfide or selenide with moments into a metal, as r²SCAN did GaV₄S₈ in our tests, though most such metals had no gap in HSE06 either.", "r²SCAN can give a metal moments that are too large, or that the real one lacks, and can choose the wrong order."], "caution": "The crystal's structure or ground state is in some doubt; see the notes after the results.", "structure": {"cell": {"a": 12.476, "b": 3.492, "c": 5.97, "beta": 117.71}, "sites": [["Co", "2a", 0, 0, 0], ["Mn", "4i", 0.2637, 0, 0.2789], ["S", "4i", 0.1191, 0, 0.4411], ["S", "4i", 0.3689, 0, 0.0264]], "relaxed_in": "r²SCAN", "starting_structure": "a calculated one from the Alexandria database"}, "values": {"anisotropy_constant_MJ_per_m3": 0.43, "anisotropy_energy_meV_per_magnetic_atom": 0.1, "easy_axis": "[0.06 0 1]", "hard_axis": "[1 0 0.77]", "direction_is_clear_of_the_k_point_error": true, "anisotropy_field_T": 2.1, "magnetic_hardness_parameter": 1.45, "bound_on_the_energy_product_kJ_per_m3": 51, "spin_magnetisation_T": 0.51, "orbital_moments_μB": {"spins along [0.06 0 1]": {"Co": 0.09, "Mn": 0.003, "S1": 0.001}, "spins along b": {"Co": 0.092, "Mn": 0.003, "S1": 0.002}}}, "ground_state": {"method": "r²SCAN", "program": "dft", "energy_above_hull_meV_per_atom": 89, "magnetic_order": "ferrimagnetic"}, "notes_on_the_results": {"notes": ["Spin–orbit coupling is added to the collinear state by second variation. In r²SCAN the spin moments within atomic spheres are Co −2.19, Mn 3.63, S1 −0.14, S2 −0.10 μB. The magnetic atoms are taken to be those of Co and Mn.", "The easiest direction is [0.06 0 1]. Spins along b cost 0.103 meV per magnetic atom more, and along [1 0 0.77], the hardest, 0.182. The barrier between the first two is K = 0.43 MJ/m³, to within about 0.01 from the k-points and how they are summed.", "In meV per magnetic atom, the energy along b less that along [0.06 0 1] is made of +0.117 from spin–orbit coupling in second variation with smearing, −0.005 from removing the smearing and −0.009 from the dipolar fields between the atoms (without a sample's shape). Half the change in each element's spin–orbit energy is Co +0.202, Mn −0.031, S −0.057. That splits what two elements cause together equally between them, and would add up to the first part if second order were exact.", "Orbital moments are means over a site's atoms, projected on orthogonalised (Löwdin) atomic orbitals, in second variation, and positive where parallel to the atom's spin.", "The dipolar part is summed over the spin density of the run without spin–orbit coupling. It leaves out each atom's field on itself, taking an atom to be all the points that lie nearest to it.", "In its projected form, r²SCAN sees the spin density only along the direction that is being tested, so a tilt of the spins away from that direction has no exchange field. Symmetry lets the spins cant when they lie along some of these directions. The projected form leaves out the energy of that canting, which can exceed the whole anisotropy, and reverse its sign.", "The finest k-mesh has 3,072 points. The directions' energies are summed on it by tetrahedra, which have no smearing but converge more slowly with the k-mesh. The density, the spin and orbital moments and the elements' shares have a Gaussian smearing of 0.1 eV. The PAW data and the cutoff, of 561 eV, are the defaults of the DFT code.", "The remaining notes are on the crystal's structure and ground state.", "Another structure of this formula, one from Alexandria in space group Fd-3m, lies 85 meV per atom below the crystal."]}, "run_times": {"this_property": ["r²SCAN single point (7 atoms, 384 k-points, spin-polarised): 37 s on 4 vCPUs (Intel Xeon).", "NumPy and SciPy, dipolar sum over the spin density: 5 s on 4 vCPUs (Intel Xeon).", "r²SCAN single point with force-theorem magnetic anisotropy, continued from the converged state, 2 runs (7 atoms, 384 k-points, spin-polarised): 78 s and 4.4 min (3,072-point k-mesh for the non-self-consistent bands) on 4 vCPUs (Intel Xeon).", "Together these used 26 vCPU-minutes."]}}